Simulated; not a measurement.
{"formula": "SrCo(PO4)2", "space_group": "P-1", "property": "magnetic ordering temperature, exchange couplings and magnons", "method": {"name": "r²SCAN+U (U = 2.3 eV on Co) fit to collinear orders' energies, with a classical Monte Carlo", "program": "The DFT code and UppASD 6.0.2", "known_error": "On oxides and fluorides with a U it was mostly too low, and came within a quarter of the measured ordering temperature for 7 of 9 in our first test but only 1 of 11 in a second, where it gave 0.1 to 2 times the measured one, and it was far too high for a ferromagnetic iodide."}, "notes": ["The couplings are from the energies of collinear orders, with the relaxed crystal held. 18 runs were made, in cells of up to 48 atoms. The k-meshes have 30 to 60 points.", "The Curie–Weiss temperature is much rougher than an ordering temperature, and can have the wrong sign where couplings compete.", "A coupling's neighbours are the number of such pairs that an atom of its first site has, on average.", "With the same couplings, quantum spins S would have mean-field and Curie–Weiss temperatures (S + 1)/S times as large as these classical ones.", "With a U the couplings and magnons may still be too strong. Classical spins order too low, which can hide that in the temperature.", "The remaining notes are on the crystal's structure and ground state.", "In our tests on oxides, the gap in r²SCAN with a U missed measured ones by 0.5 eV on average, and was about as often too wide as too narrow.", "r²SCAN+U can choose the wrong magnetic order, or give one to a crystal that really has none."], "caution": "Some of these results are doubtful; see the notes after them.", "structure": {"cell": {"a": 5.95, "b": 6.933, "c": 8.757, "alpha": 109.56, "beta": 102.77, "gamma": 101.27}, "sites": [["Sr", "2i", 0.2341, 0.2192, 0.4391], ["Co", "2i", 0.1984, 0.821, 0.0413], ["P", "2i", 0.1047, 0.5872, 0.2746], ["P", "2i", 0.3489, 0.0332, 0.8031], ["O", "2i", 0.0682, 0.3984, 0.1009], ["O", "2i", 0.1078, 0.45, 0.663], ["O", "2i", 0.1386, 0.7968, 0.2388], ["O", "2i", 0.1518, 0.9406, 0.8721], ["O", "2i", 0.2228, 0.012, 0.6276], ["O", "2i", 0.3363, 0.5875, 0.3905], ["O", "2i", 0.4487, 0.083, 0.1948], ["O", "2i", 0.4876, 0.7396, 0.0674]], "relaxed_in": "r²SCAN+U (U = 2.3 eV on Co)", "starting_structure": "a calculated one from the Alexandria database"}, "values": {"neel_temperature_K": 4.8, "mean_field_temperature_K": 34, "curie_weiss_temperature_K": -34, "model_keeps_the_order": true, "magnon_bandwidth_meV": 4.5, "fastest_magnon_speed_km_per_s": 2.5, "mean_spins_with_what_they_induce_μB": {"Co": 3.0}, "chief_couplings": [{"pair": "Co–Co", "distance_Å": 3.87, "neighbours": 1, "spins": "opposed", "J_meV": -0.57}, {"pair": "Co–Co", "distance_Å": 4.29, "neighbours": 1, "spins": "opposed", "J_meV": -0.99}, {"pair": "Co–Co", "distance_Å": 4.35, "neighbours": 1, "spins": "opposed", "J_meV": -7.36}]}, "ground_state": {"method": "r²SCAN+U", "program": "dft", "energy_above_hull_meV_per_atom": 161, "magnetic_order": "antiferromagnetic"}, "notes_on_the_results": {"notes": ["They are fitted to E = −Σ J e·e over pairs of unit vectors, so a positive J favours parallel spins. There are 7 couplings, out to 7.3 Å, which take in those of longer bonds. Of the couplings, 4 are too small to tell from none, and taken as none. The fit misses the energies by 0.13 meV per spin, where those energies span 9.0 meV per spin. So large a misfit could hide weak couplings that matter, so the results are rough.", "All of one atom's couplings add up to: Co +8.91 meV. In such a sum each counts as positive where it favours this order. In the model, parallel spins lie 8.9 meV per spin above this order, with the structure held.", "In the model this order is stable against every small turn, so no spiral, canting or other order lies lower.", "In one direction its order has next to no stiffness, since its layers or chains are hardly coupled or since couplings cancel, and a lone layer or chain of such spins never quite orders. So the Monte Carlo's figure is only an estimate: the temperature at which the order spreads across the finite sample that was simulated, or across one of its layers. Whether and where the real crystal orders would depend on its anisotropy and on quantum fluctuations, which are left out.", "The magnons are from linear spin-wave theory without anisotropy. The long waves' speed in the slowest direction couldn't be settled."]}, "run_times": {"this_property": ["r²SCAN+U single point, 18 runs (spin-polarised): from 13 s (24 atoms, 60 k-points) to 70 s (48 atoms, 36 k-points) on 16 vCPUs, summing to 10 min.", "UppASD, classical Heisenberg Monte Carlo temperature scan with the model's ground state and spin waves (2 spins and 3 couplings per cell, supercells of some thousands of spins): 27 s on 16 vCPUs (AMD EPYC).", "Together these used 2.8 vCPU-hours."]}}